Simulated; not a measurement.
{"material": "amorphous SiO₂/largely crystalline HfO₂ with an oxide layer of 50% B and 50% Sr", "family": "dipole layers between amorphous silica and largely crystalline hafnia", "design": {"dopant": "B", "codopant": "Sr", "share": 50}, "added_cations_1e14_per_cm2": {"B": 3.63, "Sr": 3.63}, "method": "Learned potentials made this structure. NEP89 quenched the two films, and PET-MAD relaxed them, and then, with every mass set to 25 u, melted the middle of the stack at 5000 K, held it at 3200 K for 4.5 ps, cooled it to 1400 K in 9 ps and then to 100 K, and relaxed it. r²SCAN at 500 eV (PAW, Γ point, dipole correction) then relaxed it for up to 12 steps, towards 0.12 eV/Å. Atoms tagged 0 stayed where the potentials put them, and those tagged 2 moved as one body. The undoped stacks' and crystalline oxides' values were calculated beforehand in the DFT code, with the same PAW files. A threshold shift is the vacuum step of a blank, which is the same stack with a layer of HfO₂, less this stack's.", "check_against_measurements": "This method missed its check: for six elements, differences between mean shifts were 0.32 V off, where 0.25 was allowed and predicting no change gives 0.44. That supports a large change's direction, and not its size. The other quantities are unchecked. No measured shift was compared for B. Measured with Sr alone, in other stacks: the most negative of five caps of unknown dose (Kirsch et al., Applied Physics Letters, 2008), whose shifts were 0.25 to 0.6 V in size (Sivasubramani et al., VLSI Symposium 2007).", "limits": "There is no silicon channel, gate metal or fixed charge, and the layer was put at the interface by hand. The potentials have no explicit long-range electrostatics. PET-MAD's energies favour large dipoles more than r²SCAN's do, so it probably exaggerates differences between layers. The slab's free faces can set its gap. The melt's height is fixed by an assumed volume for each oxide, which the added thickness mostly repeats.", "note": "This is one small glass. Its step scatters from glass to glass by 0.6 to 1.2 V, depending on the layer, so only the mean of many is a prediction. A state's shares are as the DFT code divides it among the atoms, and another division would give other shares.", "zero_of_the_shifts": "The blank only adds HfO₂ to HfO₂, which should shift nothing, yet its vacuum step lies 0.26 ± 0.05 V from that of the stack with no layer, for an unknown cause. So the zero of these shifts is unsure by about that much, and those from the blank were mostly more negative than the measured ones.", "threshold_shift_of_all_cells_V": {"mean": -0.779, "standard_error": 0.09, "cells": 127, "mean_from_the_stack_with_no_layer": -0.516}, "r2SCAN": {"vacuum_step_hafnia_less_silica_eV": -1.808, "slab_gap_eV": 3.601, "highest_filled_state_shares": {"Si": 0.05, "O": 0.94, "Hf": 0.0, "Sr": 0.01, "B": 0.0}, "lowest_empty_state_shares": {"Si": 0.0, "O": 0.39, "Hf": 0.61, "Sr": 0.0, "B": 0.0}, "threshold_shift_V": 0.404, "largest_force_left_eV_per_angstrom": 0.062, "dopants": {"B": {"effective_coordination_number": 2.98, "oxygen_bond_angstrom": 1.378, "share_of_its_oxygens_on_Si": 0.42, "share_of_its_oxygens_on_Hf": 0.5}, "Sr": {"effective_coordination_number": 5.51, "oxygen_bond_angstrom": 2.555, "share_of_its_oxygens_on_Si": 0.45, "share_of_its_oxygens_on_Hf": 0.55}}, "Si_O_Si_bridges": 44, "oxygens_on_one_Si": 9, "O_O_bonds": 0}, "structure_from_the_learned_potentials": {"cell_angstrom": [10.5, 10.5, 29.0], "elements": "Si O Si O O Si Si O Si O O O O Si O Si O O O O Si O Si O O Si Si Si O O O O Si O O Si O O O Si O O O Si O Si O O O O O O O Si Si O O O O O O O Si Si Si O Si O O Si O O O Hf O O O Hf Hf O Hf O O O O O O O O O O Hf O O O Hf O O O Hf O O O O O Hf O O O Hf O Hf O Hf Hf O Hf O O O O O Hf Hf O Hf Hf O O O Hf O Hf Hf O O Hf O O O Hf O Hf Hf O Sr O O B O B B Sr O O O O O Sr B O Sr", "tags": "000011000110111111111010000111101010110101001101010011001110000000001100122111212212122122211111112122112221221221221211122211112212211221222111111111111111111111", "positions_angstrom": [[4.75, 7.036, 8.769], [2.42, 5.132, 6.023], [0.911, 1.338, 6.288], [9.968, 1.146, 5.519], [8.1, 0.389, 12.07], [7.487, 5.768, 9.473], [4.015, 5.354, 6.401], [6.361, 6.863, 8.979], [9.177, 10.267, 5.952], [10.39, 8.157, 10.147], [5.514, 0.557, 12.226], [8.077, 5.046, 8.122], [3.536, 4.758, 13.122], [3.893, 0.743, 12.654], [8.758, 6.39, 10.196], [9.512, 7.302, 11.32], [3.196, 2.168, 12.095], [2.26, 5.343, 15.075], [4.489, 0.329, 9.235], [2.169, 8.949, 9.349], [1.585, 4.646, 9.556], [4.184, 5.686, 8.01], [3.644, 9.547, 9.878], [8.884, 2.545, 8.234], [4.571, 6.675, 5.613], [6.017, 2.934, 6.376], [1.333, 4.062, 6.617], [6.818, 1.21, 11.583], [0.065, 6.805, 12.4], [6.891, 4.878, 13.529], [3.322, 10.211, 11.32], [9.097, 10.41, 7.592], [10.356, 3.633, 11.756], [2.568, 8.235, 5.632], [3.335, 9.983, 13.658], [8.727, 3.839, 7.261], [0.101, 10.012, 12.309], [6.844, 1.354, 9.984], [7.56, 3.459, 6.171], [7.696, 7.906, 13.714], [10.188, 4.301, 6.624], [6.845, 4.802, 10.669], [1.618, 2.688, 5.782], [0.97, 7.788, 8.985], [1.466, 6.255, 9.221], [9.697, 0.56, 11.611], [4.386, 8.223, 7.709], [9.99, 2.106, 12.001], [6.209, 0.022, 7.628], [9.706, 0.632, 9.972], [0.701, 8.116, 7.45], [10.209, 9.089, 5.432], [0.204, 4.068, 10.216], [2.731, 3.728, 12.168], [6.171, 10.5, 5.998], [0.667, 1.459, 7.888], [6.938, 2.703, 12.256], [1.17, 3.894, 12.649], [4.326, 7.982, 10.083], [5.818, 1.536, 5.537], [7.659, 10.104, 5.422], [1.819, 3.884, 8.138], [4.148, 8.184, 6.086], [5.887, 1.155, 8.738], [1.2, 8.951, 6.146], [4.926, 4.071, 5.984], [9.696, 1.158, 8.478], [5.078, 9.391, 5.497], [9.012, 4.423, 12.212], [7.405, 4.262, 12.104], [1.77, 10.483, 6.158], [5.759, 2.565, 7.947], [1.545, 7.818, 19.948], [4.343, 2.521, 23.154], [0.342, 9.524, 21.565], [6.865, 4.279, 19.873], [1.24, 2.407, 17.811], [5.539, 9.365, 19.45], [7.008, 7.771, 22.051], [1.341, 9.516, 17.845], [4.345, 6.019, 23.152], [3.199, 0.771, 23.575], [6.484, 0.794, 19.799], [5.642, 7.769, 23.523], [6.795, 6.076, 17.862], [0.344, 6.023, 21.565], [5.593, 9.523, 21.567], [9.339, 0.484, 19.336], [0.39, 4.27, 23.52], [8.118, 2.521, 21.762], [8.121, 6.021, 21.76], [4.372, 8.589, 14.675], [6.839, 7.731, 19.931], [3.636, 7.922, 16.377], [4.482, 4.487, 18.822], [5.576, 5.961, 19.468], [9.084, 2.552, 17.895], [1.399, 0.758, 19.922], [8.449, 4.271, 23.573], [0.298, 5.986, 19.347], [5.59, 2.522, 21.566], [3.201, 7.772, 23.574], [9.111, 8.598, 16.623], [9.465, 4.387, 19.488], [0.339, 2.52, 21.562], [9.594, 2.52, 23.15], [3.198, 4.272, 23.578], [3.223, 1.229, 16.206], [5.64, 4.27, 23.522], [9.597, 9.52, 23.153], [3.764, 1.951, 18.968], [9.594, 6.02, 23.15], [0.392, 0.772, 23.522], [8.101, 4.332, 17.908], [1.758, 4.271, 22.049], [2.871, 9.522, 21.763], [2.501, 0.821, 18.008], [5.593, 6.02, 21.566], [6.963, 9.424, 18.026], [9.539, 7.821, 19.455], [1.422, 4.278, 19.883], [8.451, 0.773, 23.577], [4.345, 9.521, 23.152], [7.008, 0.771, 22.052], [4.347, 7.523, 19.3], [0.21, 9.523, 19.526], [8.103, 7.642, 18.109], [8.31, 0.329, 16.167], [2.868, 2.522, 21.764], [2.872, 6.02, 21.763], [5.431, 2.723, 19.408], [5.641, 0.773, 23.524], [1.757, 0.77, 22.048], [2.759, 7.994, 18.112], [1.582, 6.314, 17.802], [8.12, 9.521, 21.769], [1.759, 7.771, 22.049], [3.856, 9.828, 18.549], [8.45, 7.768, 23.577], [0.392, 7.772, 23.521], [7.007, 4.271, 22.049], [9.372, 5.977, 17.606], [7.845, 0.907, 18.078], [0.108, 2.635, 19.392], [4.385, 1.641, 14.176], [2.767, 4.156, 17.14], [8.197, 6.549, 14.603], [8.377, 9.189, 14.465], [4.185, 0.867, 15.31], [6.111, 8.006, 13.92], [3.002, 5.722, 14.013], [8.6, 9.544, 15.765], [1.814, 8.483, 12.176], [8.204, 7.88, 12.178], [6.571, 2.535, 17.724], [2.767, 4.328, 10.618], [5.124, 10.38, 15.563], [3.259, 7.072, 13.756], [0.159, 6.519, 15.418], [7.637, 5.257, 14.654], [7.848, 4.418, 15.702], [6.813, 1.739, 14.701]]}, "structure_after_r2SCAN": {"cell_angstrom": [10.5, 10.5, 29.0], "elements": "Si O Si O O Si Si O Si O O O O Si O Si O O O O Si O Si O O Si Si Si O O O O Si O O Si O O O Si O O O Si O Si O O O O O O O Si Si O O O O O O O Si Si Si O Si O O Si O O O Hf O O O Hf Hf O Hf O O O O O O O O O O Hf O O O Hf O O O Hf O O O O O Hf O O O Hf O Hf O Hf Hf O Hf O O O O O Hf Hf O Hf Hf O O O Hf O Hf Hf O O Hf O O O Hf O Hf Hf O Sr O O B O B B Sr O O O O O Sr B O Sr", "tags": "000011000110111111111010000111101010110101001101010011001110000000001100122111212212122122211111112122112221221221221211122211112212211221222111111111111111111111", "positions_angstrom": [[4.75, 7.036, 8.769], [2.42, 5.132, 6.023], [0.911, 1.338, 6.288], [9.968, 1.146, 5.519], [8.11, 0.417, 12.058], [7.491, 5.77, 9.448], [4.015, 5.354, 6.401], [6.361, 6.863, 8.979], [9.177, 10.267, 5.952], [10.385, 8.162, 10.134], [5.485, 0.509, 12.066], [8.077, 5.046, 8.122], [3.608, 4.798, 13.021], [3.895, 0.787, 12.54], [8.787, 6.345, 10.175], [9.5, 7.308, 11.276], [3.188, 2.209, 11.998], [2.25, 5.448, 14.874], [4.485, 0.337, 9.211], [2.163, 8.941, 9.34], [1.579, 4.652, 9.536], [4.184, 5.686, 8.01], [3.643, 9.556, 9.84], [8.884, 2.545, 8.234], [4.571, 6.675, 5.613], [6.017, 2.934, 6.376], [1.333, 4.062, 6.617], [6.818, 1.193, 11.545], [0.013, 6.837, 12.416], [6.851, 4.921, 13.403], [3.262, 10.26, 11.246], [9.097, 10.41, 7.592], [10.382, 3.616, 11.742], [2.568, 8.235, 5.632], [3.312, 10.071, 13.582], [8.727, 3.839, 7.261], [0.059, 9.979, 12.32], [6.884, 1.353, 9.95], [7.56, 3.459, 6.171], [7.703, 7.944, 13.577], [10.188, 4.301, 6.624], [6.842, 4.775, 10.602], [1.618, 2.688, 5.782], [0.97, 7.788, 8.985], [1.447, 6.257, 9.221], [9.703, 0.56, 11.612], [4.386, 8.223, 7.709], [10.082, 2.083, 12.021], [6.209, 0.022, 7.628], [9.724, 0.642, 9.977], [0.701, 8.116, 7.45], [10.209, 9.089, 5.432], [0.215, 4.055, 10.206], [2.758, 3.769, 12.103], [6.171, 10.5, 5.998], [0.667, 1.459, 7.888], [6.904, 2.695, 12.211], [1.203, 3.941, 12.613], [4.323, 7.993, 10.076], [5.818, 1.536, 5.537], [7.659, 10.104, 5.422], [1.819, 3.884, 8.138], [4.148, 8.184, 6.086], [5.887, 1.155, 8.738], [1.2, 8.951, 6.146], [4.926, 4.071, 5.984], [9.696, 1.158, 8.478], [5.078, 9.391, 5.497], [9.005, 4.363, 12.189], [7.397, 4.238, 12.024], [1.77, 10.483, 6.158], [5.759, 2.565, 7.947], [1.583, 7.87, 19.664], [4.374, 2.564, 22.856], [0.374, 9.568, 21.268], [6.898, 4.322, 19.574], [1.244, 2.422, 17.533], [5.574, 9.405, 19.16], [7.04, 7.814, 21.754], [1.397, 9.552, 17.553], [4.377, 6.063, 22.855], [3.231, 0.815, 23.278], [6.524, 0.838, 19.516], [5.673, 7.813, 23.226], [6.829, 6.134, 17.574], [0.376, 6.066, 21.268], [5.625, 9.567, 21.27], [9.382, 0.526, 19.059], [0.421, 4.314, 23.223], [8.15, 2.564, 21.465], [8.153, 6.064, 21.463], [4.415, 8.659, 14.51], [6.881, 7.77, 19.636], [3.78, 7.891, 16.188], [4.528, 4.524, 18.507], [5.601, 6.006, 19.165], [9.082, 2.606, 17.653], [1.429, 0.788, 19.64], [8.481, 4.314, 23.276], [0.339, 6.028, 19.064], [5.622, 2.565, 21.269], [3.232, 7.815, 23.277], [9.218, 8.736, 16.454], [9.505, 4.437, 19.233], [0.371, 2.563, 21.265], [9.626, 2.563, 22.853], [3.23, 4.315, 23.281], [3.315, 1.381, 16.018], [5.672, 4.313, 23.225], [9.629, 9.563, 22.856], [3.771, 1.99, 18.777], [9.625, 6.063, 22.853], [0.424, 0.815, 23.225], [8.138, 4.401, 17.687], [1.789, 4.314, 21.752], [2.902, 9.565, 21.466], [2.54, 0.861, 17.764], [5.625, 6.064, 21.268], [6.989, 9.465, 17.738], [9.572, 7.866, 19.198], [1.461, 4.316, 19.588], [8.483, 0.816, 23.28], [4.376, 9.565, 22.855], [7.039, 0.814, 21.755], [4.383, 7.57, 19.051], [0.242, 9.557, 19.223], [8.148, 7.697, 17.842], [8.356, 0.422, 15.908], [2.9, 2.565, 21.467], [2.903, 6.063, 21.466], [5.455, 2.76, 19.105], [5.672, 0.816, 23.227], [1.789, 0.814, 21.751], [2.798, 8.028, 17.859], [1.631, 6.357, 17.541], [8.151, 9.565, 21.472], [1.791, 7.814, 21.752], [3.885, 9.87, 18.295], [8.482, 7.812, 23.28], [0.423, 7.816, 23.224], [7.038, 4.314, 21.752], [9.409, 6.033, 17.35], [7.877, 0.943, 17.82], [0.129, 2.665, 19.108], [4.487, 1.701, 14.0], [2.767, 4.171, 16.851], [8.187, 6.58, 14.461], [8.445, 9.189, 14.292], [4.256, 0.934, 15.133], [6.132, 8.042, 13.796], [3.039, 5.804, 13.845], [8.674, 9.633, 15.557], [1.8, 8.525, 12.09], [8.165, 7.91, 12.035], [6.57, 2.543, 17.408], [2.786, 4.378, 10.57], [5.151, 10.42, 15.413], [3.301, 7.143, 13.563], [0.182, 6.645, 15.105], [7.637, 5.299, 14.493], [7.868, 4.426, 15.506], [6.838, 2.074, 14.707]]}, "run_times": ["melt and quench of 2 cells with the learned potential PET-MAD, 64 runs (162 atoms): 2,868 to 6,389 s each on 4 vCPUs (AMD EPYC).", "r²SCAN relaxation, 128 runs (162 atoms): 114 to 1,656 s each on 16 vCPUs (AMD EPYC, Intel Xeon).", "HSE06 single point, 4 runs (162 atoms): 556 to 766 s each on 16 vCPUs (AMD EPYC, Intel Xeon)."]}